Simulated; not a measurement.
{"formula": "LaRhO3", "space_group": "Pnma", "property": "point defect", "of": {"defect": "Hf on La's site"}, "method": {"name": "HSE06 supercell at one k-point, with the atoms held where r²SCAN left them after a search in PBEsol, and corrected for its size", "program": "VASP 6.6.1, with our DFT code for the band gap and the permittivities, and pydefect 0.10.1 for the correction", "known_error": "Twenty donors' levels were 0.13 eV from measured ones on average, but the eight deeper than 0.1 eV were 0.3 off and the worst 1.2."}, "notes": ["Charges from +1 to −1 were calculated, in a supercell of 80 atoms whose images lie 11.0 Å apart. There, at one mean-value k-point, away from Γ, VASP relaxed ten defect structures with PBEsol, and then, with r²SCAN, the best at each charge that the defect held. A relaxation stops, often at its first step in the second functional, once it is predicted to gain under 4 meV more in the first or 8 meV in the second, and that gain is counted. One that runs out of steps may have up to 50 meV left. The size correction (after Kumagai and Oba) uses a static permittivity of 21 to 22 by axis.", "Only the nearest neighbours are listed, so longer bonds may be left out.", "Spin–orbit coupling is left out, though it is strong in the 5d shell of Hf, so any level or spin that involves that shell is less sure."], "caution": "Some of these results are doubtful; see the notes after them.", "structure": {"cell": {"a": 5.751, "b": 7.904, "c": 5.516}, "sites": [["La", "4c", 0.0616, 0.25, 0.4843], ["Rh", "4a", 0, 0, 0], ["O", "4c", 0.4759, 0.25, 0.5966], ["O", "8d", 0.2004, 0.5493, 0.6951]], "relaxed_in": "r²SCAN", "starting_structure": "a measured one from the Crystallography Open Database"}, "values": {"host_band_gap_eV": 2.13, "stable_charges": [1, 0], "further_charges_may_be_stable": true, "transition_levels": [{"charges": "+1/0", "above_valence_band_eV": null, "below_conduction_band_eV": null}]}, "ground_state": {"method": "r²SCAN", "program": "our DFT code", "energy_above_hull_meV_per_atom": 0, "magnetic_order": "none"}, "notes_on_the_results": {"notes": ["VASP then ran HSE06 on two of the defect's structures and on the perfect cell, with the atoms held. Those are the states that were stable in r²SCAN or might become so, with any other spin that lay lowest in PBEsol but that neither of the two could hold, and the hybrid hasn't tested any other charge. The valence-band top is the perfect cell's highest level, moved by r²SCAN's step from its k-point to the true top, and the gap of 2.1 eV is HSE06's by our DFT code.", "As the Fermi level rises through the gap, the defect's charge goes from +1 to 0. (+1/0) isn't settled: at a charge of 0, the search for a trapped electron found only one that has at most a quarter of its orbital on any one atom, and whose depth this method can't give. It isn't known whether the defect can turn negative.", "Counting from the valence-band top, the study from r²SCAN's energies, in the same gap, has (+1/0) not settled.", "At a charge of +1, it has 8 O at 2.12 to 2.66 Å, where La had 8 O at 2.36 to 2.75 Å.", "In HSE06 some of the charge is in a band at a charge of 0, so that state is left out.", "Where Hf has a partly filled d or f shell, its levels are less sure, since its structures and spins come from semilocal functionals, and a hybrid too can misplace such a shell. At a charge of −1 the extra electrons spread widely from each of the search's usual starting structures that settled in PBEsol, whose conduction band lies too low. A DX centre isn't ruled out.", "These further numbers aren't settled. A state at a charge of 0 isn't counted, since some of the charge is in a band. If it is counted, then by HSE06's own states, at +1 and 0, (+1/0) lies 0.08 eV below the conduction-band bottom. The energy of an electron in a wide orbital depends on the cell. At its one k-point, the perfect crystal's lowest empty level lies 0.20 eV above the conduction-band bottom, and the electron gains up to 0.13 eV by exchange with itself.", "The remaining notes are on the crystal's structure and ground state.", "Learned potentials relaxed some other structures of this formula and put them higher, and DFT didn't calculate them, so one may still be lower.", "In our tests on compounds of Rh, Ir, Pd, Pt or Au with oxygen or a halogen, so narrow a gap in r²SCAN was typically 45 to 65% narrower than HSE06's, which may itself be too wide."]}, "run_times": {"this_property": ["Our DFT code, r²SCAN single point (20 atoms, 36 k-points): 9 s on 4 vCPUs (AMD EPYC).", "Our DFT code, HSE06 single point with band energies (20 atoms, 64 k-points, bands at 1 k-point): 3.4 min on 16 vCPUs (AMD EPYC).", "Our DFT code, r²SCAN single point with band energies (20 atoms, 90 k-points, bands at 4 k-points): 16 s on 4 vCPUs (AMD EPYC).", "Our DFT code, r²SCAN DFPT Γ-point phonons, permittivity and Born charges with their ground state (20 atoms, 96 k-points, further k-points of its own for the field's response): 2.0 min on 16 vCPUs (AMD EPYC).", "pydefect, finite-size charge corrections, 17 runs: 2 to 3 s each on 4 vCPUs (AMD EPYC), summing to 41 s.", "Its runs, timed or not, include those on the perfect crystal, and the semilocal search for the defect's structures."]}}